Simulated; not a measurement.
{"formula": "YTe", "space_group": "Fm-3m", "property": "plasma frequency and Fermi velocity", "method": {"name": "r²SCAN+rVV10", "program": "The DFT code and BoltzTraP2 26.3.1", "known_error": "In our tests on 28 metals, its plasma frequencies missed the measured ones by 13% in the median and were mostly too high, most of all in the magnets Fe and FeSn, at 1.7 and 2.6 times the measured."}, "notes": ["BoltzTraP2 interpolated the bands from 120 irreducible k-points. The sums over the Fermi surface are at 300 K, without spin–orbit coupling. The plasma frequency is Drude's, unscreened. All electrons are taken to have one mean free path λ, which isn't calculated. Correlations that make electrons heavier are left out.", "The remaining notes are on the crystal's structure and ground state.", "A real form can lie above another if it is made at high pressure or temperature. DFT can also misrank two forms, as r²SCAN puts rutile above anatase, and hcp Co above bcc."], "caution": "The crystal's structure or ground state is in some doubt; see the notes after the results.", "values": {"plasma_frequency_eV": 5.93, "rms_fermi_velocity_1e5_m_per_s": 8.28, "resistivity_times_mean_free_path_1e-16_ohm_m2": 12.0}, "structure": {"cell": {"a": 6.138}, "sites": [["Y", "4a", 0, 0, 0], ["Te", "4b", 0.5, 0.5, 0.5]], "relaxed_in": "r²SCAN+rVV10", "starting_structure": "a measured one from the Crystallography Open Database"}, "ground_state": {"method": "r²SCAN+rVV10", "program": "dft", "energy_above_hull_meV_per_atom": 35, "magnetic_order": "none"}, "notes_on_the_results": {"notes": ["The remaining notes are on the crystal's structure and ground state.", "The crystal lies 35 meV per atom above another structure of this formula, one built by analogy with a form of ScTe, in space group P6_3/mmc."]}, "run_times": {"this_property": ["r²SCAN+rVV10 single point with band energies, 3 runs (2 atoms, 9×9×9 k-mesh): from 6 s (bands at 320 k-points) to 7 s (bands at 120 k-points) on 4 vCPUs, summing to 20 s.", "BoltzTraP2, band interpolation and Boltzmann transport, 2 runs (2 atoms, 5 bands): 10 s (56 irreducible k-points) and 10 s (120 irreducible k-points) on 4 vCPUs (AMD EPYC).", "Together these used 2.7 vCPU-minutes."]}}